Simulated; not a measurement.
{"formula": "LaYAg2Sb4", "space_group": "P4mm", "property": "plasma frequency and Fermi velocity", "method": {"name": "r²SCAN+rVV10", "program": "The DFT code and BoltzTraP2 26.3.1", "known_error": "In our tests on 28 metals, its plasma frequencies missed the measured ones by 13% in the median and were mostly too high, most of all in the magnets Fe and FeSn, at 1.7 and 2.6 times the measured."}, "notes": ["BoltzTraP2 interpolated the bands from 1650 irreducible k-points. The sums over the Fermi surface are at 300 K, without spin–orbit coupling. The plasma frequency is Drude's, unscreened. All electrons are taken to have one mean free path λ, which isn't calculated. Correlations that make electrons heavier are left out."], "structure": {"cell": {"a": 4.333, "c": 10.78}, "sites": [["La", "1a", 0, 0, 0], ["Y", "1b", 0.5, 0.5, 0.471], ["Ag", "2c", 0.5, 0, 0.7279], ["Sb", "1a", 0, 0, 0.5546], ["Sb", "1b", 0.5, 0.5, 0.9016], ["Sb", "2c", 0.5, 0, 0.2425]], "relaxed_in": "r²SCAN+rVV10", "starting_structure": "a calculated one from the Open Quantum Materials Database"}, "values": {"plasma_frequency_eV": 4.37, "rms_fermi_velocity_1e5_m_per_s": 8.31, "resistivity_times_mean_free_path_1e-16_ohm_m2": 25.2, "lowest_plasma_frequency_eV": 1.46, "highest_plasma_frequency_eV": 5.25, "resistivity_times_mean_free_path_along_best_axis_1e-16_ohm_m2": 18.0, "resistivity_times_mean_free_path_along_worst_axis_1e-16_ohm_m2": 130}, "ground_state": {"method": "r²SCAN+rVV10", "program": "dft", "energy_above_hull_meV_per_atom": 5, "magnetic_order": "none"}, "notes_on_the_results": {"notes": ["The plasma frequency is 5.25 eV in the ab plane and 1.46 along c, with a root mean square of 4.37. On their own k-mesh, these sums have 0.27 states per eV and atom at the Fermi level.", "The resistivity times λ is 18.0 × 10⁻¹⁶ Ω m² in the ab plane and 130 along c, with a harmonic mean of 25.2."]}, "run_times": {"this_property": ["r²SCAN+rVV10 single point with band energies (8 atoms, 256 k-points, bands at 50 k-points): 26 s on 4 vCPUs (AMD EPYC).", "r²SCAN+rVV10 single point with band energies, 8 runs (8 atoms, 256 k-points): from 11 s (bands at 105 k-points) to 53 s (bands at 1,650 k-points) on 16 vCPUs, summing to 3.6 min.", "BoltzTraP2, band interpolation and Boltzmann transport, 5 runs (8 atoms): from 5 s (4 bands, 50 irreducible k-points) to 20 s (5 bands, 1,650 irreducible k-points) on 4 vCPUs (AMD EPYC), summing to 48 s.", "Together these used 63 vCPU-minutes."]}}